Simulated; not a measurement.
{"formula": "K2AgIn3Se6", "space_group": "C2/c", "property": "relaxed structure and ground state", "method": {"name": "revPBE+D3", "program": "dft", "in_general": "The crystal is relaxed with density functional theory in a plane-wave PAW code, using revPBE+D3, with spin. That is revPBE, a GGA functional, with the D3(BJ) correction for dispersion forces. DFT starts from a learned potential's guess (PET-MAD or PET-OMat) where that lies near the starting structure, and from the starting structure too where the guess goes far. A few collinear magnetic orders are tried wherever a moment survives, and the relaxation keeps the starting symmetry unless such an order lowers it. All this is at 0 K, for perfectly ordered crystals, without zero-point energy, spin–orbit coupling or a Hubbard U."}, "values": {"volume_Å3_per_atom": 29.71, "density_g_per_cm3": 4.68, "formation_energy_eV_per_atom": -0.707, "band_gap_eV": 1.26, "least_direct_gap_eV": 1.26, "magnetic_order": "none"}, "structure": {"cell": {"a": 11.6, "b": 11.602, "c": 21.412, "beta": 98.19}, "sites": [["K", "8f", 0.0732, 0.1803, 0.0818], ["K", "8f", 0.1602, 0.4436, 0.418], ["Ag", "4e", 0, 0.0603, 0.25], ["Ag", "4e", 0, 0.5664, 0.25], ["In", "8f", 0.0355, 0.1857, 0.8892], ["In", "8f", 0.2122, 0.4382, 0.6114], ["In", "8f", 0.248, 0.1877, 0.7501], ["Se", "8f", 0.0408, 0.3395, 0.5376], ["Se", "8f", 0.0956, 0.4231, 0.174], ["Se", "8f", 0.1197, 0.0522, 0.6739], ["Se", "8f", 0.1375, 0.201, 0.3265], ["Se", "8f", 0.1537, 0.0339, 0.9625], ["Se", "8f", 0.1581, 0.3206, 0.8268]], "relaxed_in": "revPBE+D3", "starting_structure": "a calculated one from the Materials Project", "before_relaxation": {"space_group": "C2/c", "cell": {"a": 11.748, "b": 11.724, "c": 21.384, "beta": 98.1}, "sites": [["K", "8f", 0.0699, 0.1773, 0.0831], ["K", "8f", 0.1549, 0.4498, 0.4168], ["Ag", "4e", 0, 0.0625, 0.25], ["Ag", "4e", 0, 0.5653, 0.25], ["In", "8f", 0.0351, 0.1862, 0.8886], ["In", "8f", 0.2146, 0.4369, 0.6117], ["In", "8f", 0.2471, 0.186, 0.75], ["Se", "8f", 0.0483, 0.334, 0.5393], ["Se", "8f", 0.1006, 0.4261, 0.1748], ["Se", "8f", 0.1171, 0.0544, 0.6744], ["Se", "8f", 0.1397, 0.201, 0.3254], ["Se", "8f", 0.1564, 0.0385, 0.9609], ["Se", "8f", 0.1556, 0.3175, 0.8257]]}}, "notes_on_the_results": {"notes": ["Relaxed K₂AgIn₃Se₆: space group C2/c, 48 atoms in the primitive cell, 29.71 Å³ per atom, 4.68 g/cm³", "Neighbours: K1 and K2 have 7 Se at 3.28 to 3.65 Å. Ag1 and Ag2 have 4 Se at 2.63 to 2.68 Å [AgSe₄ tetrahedron, angles 103 to 121°]. In1, In2 and In3 have 4 Se at 2.58 to 2.62 Å [InSe₄ tetrahedron, angles 99 to 121°]. Se1 and Se5 have 2 In at 2.61 to 2.62 Å (103° apart) and 3 K at 3.28 to 3.65 Å. Se2, Se3, Se4 and Se6 have 2 In at 2.58 to 2.61 Å, 1 Ag at 2.63 to 2.68 Å and 2 K at 3.33 to 3.44 Å.", "Formation energy: −0.707 eV per atom, from bcc K (space group Im-3m), fcc Ag (space group Fm-3m), fcc In (space group Fm-3m, not its usual form) and trigonal Se (space group P3_121).", "Magnetism: no moments survive from a start with parallel spins.", "Band gap (revPBE+D3): 1.26 eV, direct, at Γ."]}, "run_times": {"this_calculation": ["The learned potential PET-MAD, first guess at the structure, which DFT may not use (48 atoms): 10 s on 4 vCPUs (AMD EPYC).", "revPBE+D3 single point, 2 runs (48 atoms): 25 s (9 k-points, spin-polarised) and 27 s (36 k-points) on 16 vCPUs.", "revPBE+D3 relaxation (48 atoms, 9 k-points, 6 steps): 30 s on 16 vCPUs (AMD EPYC).", "revPBE+D3 single point with band energies, 4 runs (48 atoms, 9 k-points): from 15 s (bands at 5 k-points) to 68 s (bands at 40 k-points) on 16 vCPUs, summing to 2.1 min.", "s-dftd3, D3 dispersion energies at several volumes (48 atoms): 2 s on 4 vCPUs (Intel Xeon).", "Together these used 56 vCPU-minutes."]}}